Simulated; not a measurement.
{"formula": "MnN2F4", "space_group": "C2/m", "property": "magnetic ground state among collinear orders", "method": {"name": "r²SCAN+U+rVV10 (U = 1.7 eV on Mn)", "program": "dft", "known_error": "On oxides and halides with a U in our tests, it told rightly whether a magnet has a net moment or is an antiferromagnet in 158 of 184, missed measured ordered moments by 0.3 μB on average, and gave an order to 10 of 11 that really have none. Its competing phases and elements may have used one too. Put on one zero, their energies agreed within 0.13 meV per atom in nine of ten, but about one magnetic run in fifty ended in another state."}, "notes": ["The moments are spins alone, and a site's is that within a sphere whose radius is about 0.4 of its atom's shortest bond.", "A label such as F1 counts that element's sites, in the structure's order.", "In our tests on five chlorides and bromides, the gap in r²SCAN with a U was up to 1.5 eV too narrow. We have tested no fluoride, whose gap may be several eV too narrow."], "caution": "Some of these results are doubtful; see the notes after them.", "values": {"magnetic_order": "ferromagnetic", "kind_of_order_is_decided_in_this_method": false, "net_moment_μB_per_formula_unit": 3.0, "magnetisation_T": 0.36, "site_moments_μB": {"Mn": 2.38, "F1": 0.1}, "list_of_orders": [{"order": "spins opposed in none of the Mn–Mn pairs at 2.92 Å, all at 5.09 Å and all at 7.04 Å", "energy_meV_per_magnetic_atom": -0.2}, {"order": "spins opposed in none of the Mn–Mn pairs at 2.92 Å, all at 5.09 Å and none at 7.04 Å", "energy_meV_per_magnetic_atom": -0.2}, {"order": "spins opposed in none of the Mn–Mn pairs at 2.92 Å, all at 5.09 Å and half at 7.04 Å", "energy_meV_per_magnetic_atom": -0.2}, {"order": "spins opposed in none of the Mn–Mn pairs at 2.92 Å, half at 5.09 Å and all at 7.04 Å", "energy_meV_per_magnetic_atom": -0.1}, {"order": "parallel spins", "energy_meV_per_magnetic_atom": 0}, {"order": "spins opposed in all of the Mn–Mn pairs at 2.92 Å, half at 5.09 Å and half at 7.04 Å", "energy_meV_per_magnetic_atom": 11.0}]}, "structure": {"cell": {"a": 9.751, "b": 2.924, "c": 8.323, "beta": 124.22}, "sites": [["Mn", "2a", 0, 0, 0], ["N", "4i", 0.4348, 0, 0.4749], ["F", "4i", 0.0894, 0, 0.8691], ["F", "4i", 0.3666, 0, 0.8513]], "relaxed_in": "r²SCAN+U+rVV10 (U = 1.7 eV on Mn)", "starting_structure": "a calculated one from the Alexandria database"}, "ground_state": {"method": "r²SCAN+U+rVV10", "program": "dft", "energy_above_hull_meV_per_atom": 75}, "notes_on_the_results": {"notes": ["By their coarse meshes of k-points, the list's energies can be several meV off.", "The crystal's relaxation began in space group P-1 with 7 atoms in the primitive cell, and ended within 0.03 Å of the higher symmetry of space group C2/m.", "The magnetic order is undecided, since the lowest states are too close to rank with confidence. One of them has opposed spins and no net moment, and the values are for another.", "No state is clearly lower than this one, of those found from 15 collinear starts. The list's distances and energies, per Mn, are from rougher runs with fewer k-points, on the structure relaxed from parallel spins. With the two compared states relaxed and with the full k-points, the best other state lies 0.2 meV per Mn lower. That is so slight that parallel spins are shown by convention. The list leaves out further states, from −0.1 up."]}}